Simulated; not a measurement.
{"formula": "TiIrAl", "space_group": "P-62m", "property": "optical response and colour of a metal", "method": {"name": "r²SCAN", "program": "dft", "known_error": "In our tests on 21 metals, its reflectance near 633 nm missed the measured one by 4 percentage points in the median, but by 19 to 28 in copper, TiN and AuAl₂, and in an earlier test by 38 in VN."}, "notes": ["The spectrum is that of independent particles, without local fields or spin–orbit coupling. The free electrons' damping isn't calculated, but taken as 0.1 eV. The transitions between bands are smeared by 0.1 eV, and their lifetimes, which would smooth peaks and dips, are left out.", "A reflectance is a flat surface's at normal incidence, and the colour is that of its mirror reflection in daylight. They and ε are means over polarisations. The film is free-standing and has that mean ε, and the sunlight is AM1.5G. The sphere is far smaller than the wavelength, and a value for a range is a mean over photon energy. The dip is the lowest clear local minimum from 390 to 750 nm, and its place is only rough."], "caution": "Some of these results are doubtful; see the notes after them.", "values": {"unscreened_plasma_energy_of_free_electrons_eV": null, "polarisation_of_plasmon_and_onset": "none, as they are those of the mean ε", "lowest_plasmon_eV": null, "interband_onset_eV": null, "reflectance_percent": {"450 nm": 54, "550 nm": 56, "633 nm": 55, "650 nm": 57}, "permittivity_at_633_nm": {"ε1": 8.5, "ε2": 28}, "dip_in_reflectance": {"wavelength_nm": 600, "reflectance_percent": 54}, "interband_ε2": {"0.5 eV": 11, "0.75 eV": 14, "1 eV": 20, "1.25 eV": 31, "1.5 eV": 28, "2 eV": 27, "3 eV": 16, "5 eV": 12}, "colour_CIELAB": {"L*": 80, "a*": -3, "b*": 2, "C*": 4}, "sunlight_absorbed_by_an_opaque_piece_percent": 45, "daylight_through_a_10_nm_film_percent": 15, "width_of_hyperbolic_range_eV": 0.0, "absorption_of_a_small_sphere_in_water_um2_per_um3": {"400 to 700 nm": 11, "700 to 1350 nm": 2.4}, "mean_interband_ε2_from_800_to_2500_nm": 22}, "structure": {"cell": {"a": 7.25, "c": 2.983}, "sites": [["Ti", "3f", 0.3842, 0, 0], ["Ir", "1a", 0, 0, 0], ["Ir", "2d", "1/3", "2/3", 0.5], ["Al", "3g", 0.7163, 0, 0.5]], "relaxed_in": "r²SCAN", "starting_structure": "a calculated one from the Open Quantum Materials Database"}, "ground_state": {"method": "r²SCAN", "program": "dft", "energy_above_hull_meV_per_atom": 17, "magnetic_order": "none"}, "notes_on_the_results": {"notes": ["In this method it is a semimetal, whose few free carriers depend on how the Fermi level is smeared. Their plasma energy comes out about 1.3 eV (1.5 across c and 1.0 along c), which is too rough to count as a value, and the plasmon gets none either.", "Up to 8 eV, the mean ε₂ of the transitions between bands has a local peak of 36 at 1.8 eV. It is already over 1 at 0.3 eV, the lowest energy that is looked at, so no onset is given.", "The absorption of a small sphere of it in water has no strong, clear peak between 0.5 and 5 eV, but rises to 44 μm² per μm³ by 5 eV. The sphere's plasmon needs ε₁ near −3.5 and a small ε₂.", "From 2.42 eV to 2.96 eV, ε₁ is negative for one polarisation and positive for another, and that is the widest of several such stretches. But to count as hyperbolic it has to be larger in size than ε₂ in both, and no such range is 0.05 eV wide. Within that stretch it comes nearest at 2.78 eV, where ε is −4.4 + 16i across c and 4.7 + 17i along c."]}, "run_times": {"this_property": ["r²SCAN single point with independent-particle optics (9 atoms, 540 k-points, 121 bands, k·p interpolation between the k-points): 87 s on 4 vCPUs (AMD EPYC)."]}}